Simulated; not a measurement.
{"material": "CoSn₂ on ZnO(0001)", "family": "contacts to zinc oxide and gallium oxide", "design": {"semiconductor": "ZnO", "face": "(0001)", "contact": "CoSn2"}, "name": "CoSn₂ on ZnO(0001)", "semiconductor": "ZnO", "semiconductor_face": "(0001)", "contact": "CoSn2", "contact_structure": "relaxed from COD 1524261", "contact_space_group": "I4/mcm", "spin": "none, so any magnetic order is left out", "terminating_element": null, "segregated_element": null, "method": "Periodic cells of alternating semiconductor and contact, each with two interfaces and its own orientation of the contact, which takes the strain. The learned potential PET-MAD chose each cell's endings and arrangement. Our DFT code then relaxed all but the semiconductor's middle in r²SCAN (PAW, 480 eV). A barrier joins r²SCAN's Fermi level to the bulk's HSE06 band edges through the electrostatic potential in that middle, with spin–orbit coupling in the valence edge. It is the named face's, and the interface energy is the mean of that face's and the opposite one's. The interface energy is against the bulk semiconductor and the strained contact, whose strain energy is the learned potential's, at the chemical potentials given, which are in the middle of any range that is left free, and against the pure element for any added atoms. That with no reservoir has each cell at the potentials that favour it least, of those that the two crystals allow. A relaxation has settled once its forces are under 0.12 eV/Å and the next step promises under 0.03 eV, or once they are under 0.35 eV/Å and two steps have gained under 0.03 eV.", "check_against_measurements": {"summary": "This method failed its comparison with measurements on such contacts. Against published electron barriers of 28 contacts on ZnO and β-Ga₂O₃, it was 0.57 eV off (root mean square), and 0.28 eV too low on average. The difference between two contacts was 0.75 eV off, which is worse than the 0.25 eV of predicting none, as it makes barriers vary with the metal far more than measured ones do. Compounds and interface energies are unchecked. That comparison came before the search was made to favour stoichiometric faces, and a rerun of most of its cases was still worse than predicting none. The calculated gaps of ZnO and β-Ga₂O₃ are only 2.50 and 4.19 eV, against a measured 3.35 (as quoted in Allen's thesis, University of Canterbury, 2008) and 4.88 (as quoted by Mock et al., Physical Review B 96, 245205, 2017), so hole barriers are probably too low. So these values are this method's, and aren't known to be a real contact's.", "properties": {}}, "notes": ["with one cell, the barrier is that of the arrangement found, and another search could give a different one", "on this polar face the barrier is rough, as the potential's slope in the semiconductor's middle is followed in a straight line to the face", "every interface is clean and at 0 K; the search lets the outer 3 to 4 Å of each crystal mix, which for a reactive metal can take up most or all of the contact, as that may be only 11 Å thick", "the search is short and can miss the lowest arrangement, and the barriers have no image lowering or band bending", "the k-mesh is shifted to leave out the zone's centre, so states at a band's very edge aren't sampled; a negative barrier means that the Fermi level lies in the band, and its size is rough", "VASP supplied the band edges' small steps from the k-mesh to the true extrema, and the spin–orbit shift", "in choosing the cells, any more or less O than a stoichiometric face has was priced at whichever end of the semiconductor's range of chemical potentials favours it least", "the search could add or remove outer atoms, so the element that meets the contact needn't be the one that usually ends this face"], "caution": "Some of these results are doubtful; see the notes after them.", "electron_barrier_eV": -0.14, "hole_barrier_eV": 2.64, "hse06_band_gap_eV": 2.5, "interface_energy_J_per_m2": 0.8, "interface_energy_with_no_reservoir_J_per_m2": 0.8, "values_are": "means over the cells", "cells_without_a_result": 0, "barrier_standard_error_eV": 0.27, "barrier_standard_error_is": "from the 0.27 eV by which such a contact's cells usually scatter", "chemical_potentials_against_the_elements_eV": {"Zn": -1.64, "O": -1.64, "Co": 0.03, "Sn": 0.03}, "cells": [{"contact_face": "(100)", "contact_strains_percent": [3.3, 2.7], "area_angstrom2": 36.3, "formula": "Co8O36Sn20Zn36", "electron_barrier_eV": -0.14, "hole_barrier_eV": 2.64, "interface_energy_J_per_m2": 0.8, "rough_electron_barrier_at_the_opposite_face_eV": 0.2, "k_mesh": [6, 4, 1], "largest_force_eV_per_angstrom": 0.029, "relaxation_settled": true, "thickest_mixed_layer_angstrom": 0.0, "contact_atoms": 28, "contact_atoms_over_3.6_angstrom_from_the_semiconductors": 20, "structure_from_the_learned_potential": {"lattice_angstrom": [[0.0, 5.61, 0.0], [-6.478, 0.0, 0.0], [2.029, -1.06, 39.067]], "species": ["Sn", "Sn", "Co", "Co", "Sn", "Sn", "Sn", "Sn", "O", "O", "O", "O", "Zn", "Zn", "Zn", "Zn", "O", "O", "O", "O", "Zn", "Zn", "Zn", "Zn", "O", "O", "O", "O", "Zn", "Zn", "Zn", "Zn", "O", "O", "O", "O", "Zn", "Zn", "Zn", "Zn", "O", "O", "O", "O", "Zn", "Zn", "Zn", "Zn", "O", "O", "O", "O", "Zn", "Zn", "Zn", "Zn", "O", "O", "O", "O", "Zn", "Zn", "Zn", "Zn", "O", "O", "O", "O", "Zn", "Zn", "Zn", "Zn", "O", "O", "O", "O", "Zn", "Zn", "Zn", "Zn", "Sn", "Sn", "Sn", "Sn", "Co", "Co", "Sn", "Sn", "Sn", "Sn", "Co", "Co", "Sn", "Sn", "Sn", "Sn", "Co", "Co", "Sn", "Sn"], "cartesian_positions_angstrom": [[-5.491, 0.035, -15.842], [-3.369, 2.848, -15.771], [-1.198, 4.255, -14.674], [-1.175, 1.408, -14.653], [-5.566, 2.833, -13.647], [-3.199, 0.026, -13.222], [-6.282, 0.016, -12.864], [-2.279, 2.836, -12.788], [-3.196, 5.612, -10.876], [-6.477, 5.618, -10.744], [-1.642, 2.809, -10.75], [-4.867, 2.802, -10.73], [-4.791, 4.634, -10.154], [-6.455, 1.92, -10.116], [-1.638, 4.694, -10.095], [-3.321, 1.829, -10.102], [-1.618, 4.674, -8.15], [-4.846, 4.689, -8.179], [-0.011, 1.871, -8.151], [-3.239, 1.86, -8.146], [-4.864, 2.815, -7.524], [-6.465, 5.61, -7.516], [-1.626, 2.799, -7.502], [-3.24, 5.607, -7.488], [-3.239, 0.001, -5.53], [-4.86, 2.808, -5.552], [0.002, 0.001, -5.548], [-1.622, 2.807, -5.537], [-4.862, 4.672, -4.897], [0.0, 1.87, -4.902], [-1.616, 4.676, -4.898], [-3.244, 1.875, -4.899], [-4.858, 4.675, -2.929], [0.0, 1.87, -2.929], [-1.619, 4.675, -2.929], [-3.239, 1.87, -2.929], [-3.239, 0.0, -2.296], [-4.858, 2.805, -2.296], [0.0, 0.0, -2.296], [-1.619, 2.805, -2.296], [-3.239, 0.0, -0.316], [-4.858, 2.805, -0.316], [0.0, 0.0, -0.316], [-1.619, 2.805, -0.316], [-4.858, 4.675, 0.316], [0.0, 1.87, 0.316], [-1.619, 4.675, 0.316], [-3.239, 1.87, 0.316], [-4.858, 4.675, 2.296], [0.0, 1.87, 2.296], [-1.619, 4.675, 2.296], [-3.239, 1.87, 2.296], [-3.239, 0.0, 2.929], [-4.858, 2.805, 2.929], [0.0, 0.0, 2.929], [-1.619, 2.805, 2.929], [-3.234, -0.0, 4.925], [-4.856, 2.803, 4.913], [0.004, -0.002, 4.914], [-1.619, 2.804, 4.925], [-4.858, 4.67, 5.513], [0.005, 1.865, 5.512], [-1.611, 4.676, 5.527], [-3.243, 1.871, 5.527], [-1.593, 4.68, 7.534], [-3.255, 1.876, 7.534], [0.014, 1.858, 7.507], [-4.86, 4.662, 7.507], [0.032, 5.618, 8.14], [-4.88, 2.813, 8.141], [-3.243, -0.014, 8.071], [-1.605, 2.79, 8.07], [0.066, 5.629, 10.155], [-3.247, -0.034, 10.07], [-4.913, 2.824, 10.156], [-1.601, 2.771, 10.069], [-4.825, 4.669, 10.867], [-0.024, 1.864, 10.865], [-3.255, 1.858, 10.607], [-1.594, 4.663, 10.607], [-1.456, 4.586, 13.218], [-3.351, 1.782, 13.222], [-0.33, 1.789, 13.843], [-4.474, 4.593, 13.846], [-2.402, 3.192, 15.176], [-2.395, 0.389, 15.174], [-4.586, 1.789, 16.093], [-0.208, 4.593, 16.09], [-1.309, 1.788, 17.142], [-3.48, 4.594, 17.148], [-5.637, 3.192, 18.167], [-5.634, 0.387, 18.172], [-3.48, 1.787, 19.213], [-1.312, 4.594, 19.219], [-4.564, 4.591, 20.232], [-0.241, 1.788, 20.23], [-2.39, 0.397, 21.258], [-2.394, 3.189, 21.252], [-0.256, 4.592, 22.371], [-4.568, 1.781, 22.328]]}, "structure_relaxed_in_r2scan": {"lattice_angstrom": [[0.0, 5.61, 0.0], [-6.478, 0.0, 0.0], [1.806, -1.04, 39.024]], "species": ["Sn", "Sn", "Co", "Co", "Sn", "Sn", "Sn", "Sn", "O", "O", "O", "O", "Zn", "Zn", "Zn", "Zn", "O", "O", "O", "O", "Zn", "Zn", "Zn", "Zn", "O", "O", "O", "O", "Zn", "Zn", "Zn", "Zn", "O", "O", "O", "O", "Zn", "Zn", "Zn", "Zn", "O", "O", "O", "O", "Zn", "Zn", "Zn", "Zn", "O", "O", "O", "O", "Zn", "Zn", "Zn", "Zn", "O", "O", "O", "O", "Zn", "Zn", "Zn", "Zn", "O", "O", "O", "O", "Zn", "Zn", "Zn", "Zn", "O", "O", "O", "O", "Zn", "Zn", "Zn", "Zn", "Sn", "Sn", "Sn", "Sn", "Co", "Co", "Sn", "Sn", "Sn", "Sn", "Co", "Co", "Sn", "Sn", "Sn", "Sn", "Co", "Co", "Sn", "Sn"], "cartesian_positions_angstrom": [[-5.256, 0.033, -15.772], [-3.151, 2.838, -15.774], [-0.987, 4.251, -14.64], [-0.981, 1.425, -14.647], [-5.374, 2.839, -13.613], [-3.062, 0.033, -13.46], [-6.154, 0.033, -12.797], [-2.206, 2.837, -12.784], [-3.236, 5.611, -10.827], [-6.524, 5.617, -10.699], [-1.675, 2.81, -10.717], [-4.933, 2.806, -10.722], [-4.812, 4.643, -10.155], [-6.503, 1.914, -10.082], [-1.695, 4.704, -10.08], [-3.372, 1.82, -10.131], [-1.647, 4.672, -8.121], [-4.874, 4.685, -8.159], [-0.044, 1.87, -8.112], [-3.275, 1.864, -8.148], [-4.89, 2.815, -7.527], [-6.492, 5.603, -7.516], [-1.667, 2.798, -7.504], [-3.269, 5.614, -7.498], [-3.254, 0.0, -5.525], [-4.875, 2.806, -5.542], [-0.012, -0.003, -5.534], [-1.639, 2.804, -5.526], [-4.873, 4.672, -4.906], [-0.015, 1.869, -4.912], [-1.631, 4.675, -4.907], [-3.26, 1.872, -4.905], [-4.858, 4.675, -2.929], [0.0, 1.87, -2.929], [-1.619, 4.675, -2.929], [-3.239, 1.87, -2.929], [-3.239, 0.0, -2.296], [-4.858, 2.805, -2.296], [0.0, 0.0, -2.296], [-1.619, 2.805, -2.296], [-3.239, 0.0, -0.316], [-4.858, 2.805, -0.316], [0.0, 0.0, -0.316], [-1.619, 2.805, -0.316], [-4.858, 4.675, 0.316], [0.0, 1.87, 0.316], [-1.619, 4.675, 0.316], [-3.239, 1.87, 0.316], [-4.858, 4.675, 2.296], [0.0, 1.87, 2.296], [-1.619, 4.675, 2.296], [-3.239, 1.87, 2.296], [-3.239, 0.0, 2.929], [-4.858, 2.805, 2.929], [0.0, 0.0, 2.929], [-1.619, 2.805, 2.929], [-3.233, -0.003, 4.916], [-4.857, 2.799, 4.902], [0.004, -0.006, 4.902], [-1.62, 2.802, 4.916], [-4.859, 4.667, 5.525], [0.006, 1.862, 5.525], [-1.608, 4.675, 5.54], [-3.245, 1.87, 5.54], [-1.586, 4.681, 7.527], [-3.261, 1.876, 7.527], [0.016, 1.851, 7.499], [-4.862, 4.655, 7.5], [0.04, 5.617, 8.182], [-4.886, 2.812, 8.182], [-3.244, -0.019, 8.091], [-1.603, 2.786, 8.091], [0.083, 5.617, 10.17], [-3.241, -0.043, 10.063], [-4.922, 2.811, 10.172], [-1.6, 2.762, 10.063], [-4.8, 4.658, 10.918], [-0.04, 1.853, 10.922], [-3.255, 1.848, 10.634], [-1.586, 4.653, 10.632], [-1.524, 4.604, 13.226], [-3.291, 1.8, 13.228], [-0.314, 1.804, 13.852], [-4.498, 4.608, 13.857], [-2.4, 3.202, 15.186], [-2.409, 0.397, 15.186], [-4.597, 1.796, 16.089], [-0.207, 4.601, 16.086], [-1.309, 1.795, 17.134], [-3.495, 4.6, 17.138], [-5.642, 3.197, 18.135], [-5.641, 0.392, 18.135], [-3.484, 1.795, 19.212], [-1.324, 4.6, 19.21], [-4.561, 4.6, 20.194], [-0.254, 1.795, 20.186], [-2.397, 0.392, 21.258], [-2.401, 3.198, 21.259], [-0.233, 4.6, 22.305], [-4.575, 1.797, 22.296]]}}], "notes_on_the_results": {"notes": ["at electron barriers under 0.37 eV the Fermi level is inside r²SCAN's own conduction band, whose electrons may hold the barrier up"]}, "run_times": ["structure search with the learned potential PET-MAD (100 atoms): 294 s on 16 vCPUs (Intel Xeon).", "r²SCAN relaxation in our DFT code (100 atoms): 86 s on 16 vCPUs (AMD EPYC).", "r²SCAN single point in our DFT code (100 atoms): 310 s on 16 vCPUs (AMD EPYC)."]}